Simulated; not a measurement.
{"formula": "C6H16B10", "space_group": "P-1", "property": "orbital make-up of the electronic states", "method": {"name": "r²SCAN+rVV10, with Löwdin's projections of the states", "program": "our DFT code", "known_error": "In our tests on 61 crystals, our DFT code and VASP agreed within 0.05 eV on a centre and 1 point on a share nine times in ten, but another choice of orbitals often changes a share by 10 to 60% of itself, and typically moves a centre by 0.1 eV, or by 0.3 for an early metal's d and 0.7 for a metal's p."}, "notes": ["Our DFT code projects the states on free atoms' orbitals, made orthogonal by Löwdin's method, and our own script averages over energy, so counts and shares are approximate.", "A shell's centre is the mean energy of the middle 80% of its filled states, over all its element's atoms, and its marks are the means around their 10% and 90% points. Its count includes its share of the bonds, so a formally empty shell has one too.", "Energies are from the valence-band top, and states are counted down to −12 eV, or −17 for C 2p and B 2p. A shell may have gaps between its marks, so its centre is a mean and needn't be a level. Weight in a distant band can pull a mark far out, and the centre too.", "The shares of the highest filled and the lowest empty state are means over any states that are degenerate with them. Those within 0.3 eV can differ, since a flatter band nearby can outweigh that state.", "The rest of the states lies in shells that aren't named, such as most elements' outer s, or in no orbital, as between the atoms.", "The remaining notes are on the crystal's structure and ground state.", "In a crystal of molecules, the gap in r²SCAN+rVV10 was typically 35 to 45% narrower than by G₀W₀ in our tests."], "structure": {"cell": {"a": 6.937, "b": 7.784, "c": 11.476, "alpha": 75.28, "beta": 85.73, "gamma": 69.1}, "sites": [["C", "2i", 0.015, 0.2699, 0.1756], ["C", "2i", 0.0514, 0.3609, 0.2511], ["C", "2i", 0.1343, 0.6571, 0.927], ["C", "2i", 0.1532, 0.0661, 0.2059], ["C", "2i", 0.217, 0.2423, 0.3455], ["C", "2i", 0.2914, 0.0463, 0.321], ["H", "2i", 0.0307, 0.4903, 0.7533], ["H", "2i", 0.0479, -0.0256, 0.6078], ["H", "2i", 0.0573, 0.1215, 0.8226], ["H", "2i", 0.055, 0.6803, 1.0107], ["H", "2i", 0.1574, 0.2378, 0.4368], ["H", "2i", 0.1656, 0.592, 0.411], ["H", "2i", 0.2206, 0.5062, 0.9388], ["H", "2i", 0.2438, 0.7323, 0.9128], ["H", "2i", 0.2546, 0.977, 0.0111], ["H", "2i", 0.3434, 0.297, 0.3384], ["H", "2i", 0.3119, 0.2447, 0.8677], ["H", "2i", 0.3289, 0.0815, 0.6442], ["H", "2i", 0.3588, 0.8199, 0.5223], ["H", "2i", 0.369, 0.5611, 0.1659], ["H", "2i", 0.3709, 0.4768, 0.6185], ["H", "2i", 0.4427, 0.18, 0.1315], ["B", "2i", 0.1026, 0.865, 0.2158], ["B", "2i", 0.1034, 0.9455, 0.3459], ["B", "2i", 0.2324, 0.7061, 0.3511], ["B", "2i", 0.29, 0.9241, 0.116], ["B", "2i", 0.3474, 0.8297, 0.4183], ["B", "2i", 0.3487, 0.6906, 0.2085], ["B", "2i", 0.4089, 0.0419, 0.1833], ["B", "2i", 0.4635, 0.1982, 0.811], ["B", "2i", 0.4655, 0.1112, 0.6815], ["B", "2i", 0.5006, 0.6682, 0.3341]], "relaxed_in": "r²SCAN+rVV10", "starting_structure": "a measured one from the Crystallography Open Database"}, "values": {"filled_shells": {"C 2p": {"electrons_per_atom": 3.1, "centre_eV": -5.26, "lower_mark_eV": -11.3, "upper_mark_eV": -1.5}, "H 1s": {"electrons_per_atom": 0.8, "centre_eV": -3.81, "lower_mark_eV": -7.5, "upper_mark_eV": -1.7}, "B 2p": {"electrons_per_atom": 2.3, "centre_eV": -3.82, "lower_mark_eV": -9.6, "upper_mark_eV": -1.6}}, "shares_within_0.3_eV_of_the_valence_band_top_percent": {"C 2p": 75, "B 2p": 12, "H 1s": 11, "the rest": 1}, "shares_within_0.3_eV_of_the_conduction_band_bottom_percent": {"C 2p": 53, "B 2p": 32, "H 1s": 9, "the rest": 6}, "shares_of_the_highest_filled_state_percent": {"C 2p": 76, "B 2p": 12, "H 1s": 11, "the rest": 1}, "shares_of_the_lowest_empty_state_percent": {"C 2p": 55, "B 2p": 30, "H 1s": 9, "the rest": 6}}, "ground_state": {"method": "r²SCAN+rVV10", "program": "our DFT code", "energy_above_hull_meV_per_atom": 102, "magnetic_order": "none"}, "notes_on_the_results": {"notes": ["The remaining notes are on the crystal's structure and ground state.", "Its volume ends 8% smaller than in the measured structure from which it began. The calculation leaves out thermal and zero-point expansion."]}, "run_times": {"this_property": ["Our DFT code, r²SCAN+rVV10 single point with density of states (64 atoms, 48 k-points, 360-point k-mesh for the density of states): 1.8 min on 16 vCPUs (AMD EPYC)."]}}